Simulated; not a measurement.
{"formula": "CsPO2F2", "space_group": "Pnma", "property": "relaxed structure and formation energy", "method": {"name": "r²SCAN", "program": "dft", "known_error": "On oxides and halides in our tests, it missed measured formation enthalpies by 0.07 eV per atom and volumes by 1% on average. Its competing phases and elements may have used one too. Put on one zero, their energies agreed within 0.13 meV per atom in nine of ten, but about one magnetic run in fifty ended in another state."}, "notes": ["A learned potential took the relaxation's first steps, and DFT finished it. No distortion of lower symmetry was looked for, except any that an order of spins or orbitals brings, so the crystal may be unstable against one.", "The hull is built from a list of measured and predicted phases of these elements, in the same method. Most of those were relaxed by a learned potential and then loosely by DFT, which in a few left the potential's cell as it was.", "A label such as F1 counts that element's sites, in the structure's order.", "The formation energy is relative to bcc Cs, black P (measured enthalpies usually start from red P or else from white P, which lies higher), O₂ molecules and F₂ molecules.", "Our list of phases has no other structure of this formula, so none was compared.", "The gap in r²SCAN is typically 20 to 30% too narrow, by our tests."], "structure": {"cell": {"a": 8.315, "b": 6.882, "c": 8.019}, "sites": [["Cs", "4c", 0.1328, 0.25, 0.1432], ["P", "4c", 0.1197, 0.25, 0.6814], ["O", "8d", 0.1188, 0.0619, 0.7699], ["F", "4c", 0.2643, 0.25, 0.5535], ["F", "4c", 0.4811, 0.25, 0.9528]], "relaxed_in": "r²SCAN", "before_relaxation": {"source": "a measured one from the Crystallography Open Database", "space_group": "Pnma", "cell": {"a": 8.437, "b": 6.796, "c": 8.06}, "sites": [["Cs", "4c", 0.1365, 0.25, 0.1423], ["P", "4c", 0.1099, 0.25, 0.68], ["O", "8d", 0.113, 0.061, 0.767], ["F", "4c", 0.251, 0.25, 0.549], ["F", "4c", 0.473, 0.25, 0.943]]}}, "values": {"formation_energy_eV_per_atom": -2.716, "energy_above_hull_meV_per_atom": 0, "cohesive_energy_eV_per_atom": 4.63, "band_gap_eV": 6.16, "gap_is_direct": false, "least_direct_gap_eV": 6.19, "density_g_per_cm3": 3.39, "volume_Å3_per_atom": 19.12, "magnetic_order": "none", "dimensions_of_bonding": 3, "is_polar": false, "nearest_neighbours_Å": {"P–O": 1.48, "P–F": 1.58, "Cs–O": 3.08}, "neighbours": {"Cs": "6 O (2 at 3.08, 2 at 3.15 and 2 at 3.26 Å) and 6 F at 3.27 to 3.62 Å", "P": "2 O at 1.48 Å and 2 F at 1.58 Å", "O": "1 P at 1.48 Å and 3 Cs (1 at 3.08, 1 at 3.15 and 1 at 3.26 Å)", "F1": "1 P at 1.58 Å and 4 Cs (1 at 3.45, 1 at 3.47 and 2 at 3.62 Å)", "F2": "1 P at 1.58 Å and 2 Cs at 3.27 and 3.48 Å"}, "shortest_distances_of_other_pairs_Å": {"Cs–P": 3.7}, "lowest_mixture_of_other_formulas": [{"formula": "CsPO3", "space_group": "P2_1/c", "share_of_atoms": 0.556, "formation_energy_eV_per_atom": -2.452, "structure_is_from": "the Materials Project"}, {"formula": "CsPF6", "space_group": "R-3m", "share_of_atoms": 0.444, "formation_energy_eV_per_atom": -3.04, "structure_is_from": "the Materials Project"}], "energy_above_that_mixture_meV_per_atom": -3}, "measured": ["Measured at an unlisted temperature: a = 8.437 Å, b = 6.796 Å and c = 8.060 Å (Journal of the Chemical Society A: Inorganic, Physical, Theoretical, page 1383, 1967; COD 1528939). The relaxed volume is 0.7% smaller. In the measured cell, the relaxed fractional coordinates put every atom within 0.12 Å of its measured place.", "Measured: volume 19.26 Å³/atom (diffraction)."], "notes_on_the_results": {"notes": ["The relaxed crystal is itself among the listed phases, one from the Materials Project, and the Materials Project or the COD lists a sample in its space group.", "No moments survive from a start with parallel spins.", "The band gap is indirect, from the zone-boundary point k = (0.5, 0, 0.5) to Γ. The least direct gap lies at Γ. Here k is in the reciprocal axes of the conventional cell."]}, "run_times": {"relaxation_and_ground_state": ["r²SCAN single point (24 atoms, 24 k-points, spin-polarised): 20 s on 4 vCPUs (AMD EPYC).", "r²SCAN single point (24 atoms, 96 k-points): 8 s on 16 vCPUs (AMD EPYC).", "r²SCAN relaxation (24 atoms, 24 k-points, 6 steps): 14 s on 16 vCPUs (AMD EPYC).", "r²SCAN single point with band energies, 2 runs (24 atoms, 24 k-points): 11 s (bands at 22 k-points) and 26 s (bands at 58 k-points) on 16 vCPUs (AMD EPYC).", "Together these used 17 vCPU-minutes."]}}